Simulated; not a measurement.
{"formula": "In2O3", "space_group": "Ia-3", "property": "point defect", "of": {"defect": "Sn on In's site", "site": ["In", "8a", 0, 0, 0]}, "method": {"name": "r²SCAN supercell at one k-point, searched from several starting structures in PBEsol, corrected for its size, and set against HSE06's band edges, with the energies of the states that are stable or nearly so from a larger supercell of 160 atoms", "program": "VASP 6.6.1, with our DFT code for the band edges and the permittivity, and pydefect 0.10.1 for the correction", "known_error": "Twenty donors' levels were 0.15 eV from measured ones on average, but the seven deeper than 0.1 eV were 0.4 off and the worst 1.4; formation energies were 0.5 eV off for Schottky and Frenkel pairs, nearly all in halides, and a like calculation of neutral oxygen vacancies was 0.8 eV off; those tests had no larger supercell."}, "notes": ["O₂ is taken as no richer than at 1000 K and 1 bar, and all else is at 0 K.", "A DX centre isn't ruled out, since the search has missed that deep state of charge −1 in other such donors. Only the nearest neighbours are listed, so longer bonds may be left out. An element's sites are numbered in the order in which the structure lists them. HSE06 often makes so wide a gap too narrow, by a few tenths of an eV or, in the widest, by over 2 eV, so levels may lie further from one edge or both than is given, and one just inside the true gap may be missed. The edges' error also passes into the formation energies of charged states, and of those with a shallow or localised carrier.", "The remaining notes are on the crystal's structure and ground state.", "The gap of an oxide of Zn, Cd, In or tetravalent Sn in r²SCAN is often half the real one."], "caution": "Some of these results are doubtful; see the notes after them.", "values": {"host_band_gap_eV": 2.6, "stable_charges": [1, 0], "transition_levels": [{"charges": "+1/0", "above_valence_band_eV": 2.57, "below_conduction_band_eV": 0.03, "kind": "shallow donor"}], "formation_energy_with_fermi_level_at_valence_band_top_eV": {"+1": -3.06, "0": -0.49}, "formation_energy_with_fermi_level_in_mid_gap_eV": -1.76, "growth_for_these_energies": {"favours_the_defect": "most", "chemical_potentials_from_elements_at_0_K_eV": {"Sn": 0.0, "In": -0.42}, "in_equilibrium_with": ["elemental Sn", "solid SnO₂ from the Materials Project"]}}, "structure": {"cell": {"a": 10.158}, "sites": [["In", "8a", 0, 0, 0], ["In", "24d", 0.2839, 0, 0.25], ["O", "48e", 0.0954, 0.1402, 0.6321]], "relaxed_in": "r²SCAN", "starting_structure": "a measured one from the Crystallography Open Database"}, "ground_state": {"method": "r²SCAN", "program": "our DFT code", "energy_above_hull_meV_per_atom": 0, "magnetic_order": "none"}, "notes_on_the_results": {"notes": ["Its formation energy is below zero at every Fermi level, so either the crystal takes up this defect in bulk, or a competing phase that would limit it isn't listed.", "Charges from +1 to −1 were calculated, in a supercell of 80 atoms whose images lie 10.2 Å apart. There, at one mean-value k-point, away from Γ, VASP relaxed 18 defect structures with PBEsol, and then, with r²SCAN, the best at each charge that the defect held. A relaxation stops, often at its first step in the second functional, once it is predicted to gain under 4 meV more in the first or 8 meV in the second, and that gain is counted. One that runs out of steps may have up to 50 meV left. The size correction (after Kumagai and Oba) uses a static permittivity of 10.5. Each of two sites of In had its own search through the charges. The numbers here are for the site In1, on which the defect costs least in r²SCAN, to within 0.05 eV, at a charge of +1.", "Aligned by the mean electrostatic potential, HSE06's valence-band top lies 0.72 eV below r²SCAN's, and its conduction-band bottom 0.21 eV above r²SCAN's, whose gap is 1.66 eV with the supercell's settings. Unless it is said below, a deep level stays put while those edges move, so its depth changes by that edge's shift.", "With r²SCAN, VASP also relaxed the states that are stable or nearly so in a larger supercell, of 160 atoms whose images lie 14.4 Å apart, and corrected them likewise. That changed their energies by −0.03 eV at +1. The results include those changes, while the structures and any other state's energy are the first cell's. Counting from the valence-band top, the first cell alone gave (+1/0) shallow, about 0.026 eV from the conduction-band bottom by a hydrogen-like model.", "The level (+1/0) is shallow: no deeper state of its electron was found by a search that began in PBEsol, and a hydrogen-like model with a calculated band mass of 0.21 free-electron masses binds it by roughly 0.026 eV.", "At a charge of +1, it has 6 O at 2.09 Å, where In had 6 O at 2.18 Å.", "The levels on the other site are only for information, and are from r²SCAN's energies in the first supercell, counted from HSE06's valence-band top. On In2 it costs 0.05 eV more in mid-gap, and has (+1/0) shallow, about 0.026 eV from the conduction-band bottom by a hydrogen-like model."]}, "run_times": {"this_property": ["Our DFT code, r²SCAN single point (40 atoms, 3×3×3 k-mesh): 7 s on 4 vCPUs (AMD EPYC).", "Our DFT code, HSE06 single point with band energies (40 atoms, 3×3×3 k-mesh, bands at 4 k-points): 1.7 min on 32 vCPUs (AMD EPYC).", "Our DFT code, r²SCAN single point with band energies (40 atoms, 32 k-points, bands at 4 k-points): 18 s on 4 vCPUs (AMD EPYC).", "Our DFT code, r²SCAN DFPT Γ-point phonons, permittivity and Born charges with their ground state (40 atoms, 3×3×3 k-mesh, 3×3×3 k-mesh for the density and further k-points of its own for the field's response): 2.6 min on 16 vCPUs (AMD EPYC).", "pydefect, finite-size charge corrections, 17 runs: 2 to 3 s each on 4 vCPUs, summing to 35 s.", "Its runs, timed or not, include those on the perfect crystal, and any on an element, but not those behind its hull of competing phases."]}}